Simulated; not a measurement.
{"formula": "La4SnSbTe2", "space_group": "P2/m", "property": "Mössbauer parameters", "of": {"nucleus": "121Sb"}, "method": {"name": "r²SCAN+rVV10", "program": "dft", "known_error": "In our tests its isomer shifts missed 16 measured ones by 0.5 mm/s on average, and its quadrupole couplings missed 83 measured ones of various elements, three of them Sb's, by 10% in the median."}, "notes": ["The parameters are for atoms at rest. Velocities are for the γ ray of 37.13 keV. The coupling is eQVzz, for the ground level's tabulated quadrupole moment Q of −543 mb (Stone, IAEA, INDC(NDS)-0833, 2021).", "The isomer shift is against InSb, from the density at the nucleus by a straight line that is fitted to the measured shifts of 16 sites. In our tests that line put InSb itself at +0.47 mm/s, and not at zero. How well it ranks similar crystals hasn't been tested.", "Spin–orbit coupling is left out, which can move the gradients at and beside Sn, Sb and Te. In our tests it moved some heavy elements' by next to nothing, and Bi's in Bi₂Se₃ by over half."], "values": {"sites": {"Sb": {"isomer_shift_mm_per_s": 1.18, "quadrupole_coupling_mm_per_s": -0.95, "Vzz_1e21_V_per_m2": 2.18, "asymmetry": 0.55, "Vzz_axis": "at 55° to its shortest bond (to La)"}}}, "structure": {"cell": {"a": 7.979, "b": 4.613, "c": 7.988, "beta": 109.5}, "sites": [["La", "2m", 0.2399, 0, 0.7489], ["La", "2n", 0.2399, 0.5, 0.2447], ["Sn", "1a", 0, 0, 0], ["Sb", "1f", 0, 0.5, 0.5], ["Te", "1e", 0.5, 0.5, 0], ["Te", "1g", 0.5, 0, 0.5]], "relaxed_in": "r²SCAN+rVV10", "starting_structure": "a calculated one from the Alexandria database"}, "ground_state": {"method": "r²SCAN+rVV10", "program": "dft", "energy_above_hull_meV_per_atom": 2, "magnetic_order": "none"}, "notes_on_the_results": {"notes": ["By Löwdin's projections, Sb's valence shell holds 1.53 s and 3.90 p electrons, of which the p orbital along the axis of Vzz holds 1.31 electrons, and the two across it 1.29 each on average. These counts move charge from anions to cations, so they compare only between sites with like neighbours, and to about 0.03 electron. In our tests an imbalance of under 0.2 electron followed the gradient poorly. In a few test crystals an s electron was worth about −19 mm/s of shift, and a p electron +1."]}, "run_times": {"this_property": ["r²SCAN+rVV10 single point with electric field gradients, 2 runs (8 atoms): 27 s (686 k-points) and 43 s (1,458 k-points) on 16 vCPUs (AMD EPYC).", "r²SCAN+rVV10 single point (8 atoms, 336 k-points): 21 s on 16 vCPUs (AMD EPYC).", "Together these used 24 vCPU-minutes."]}}